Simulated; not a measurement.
{"formula": "Tl2Cr2GeS6", "space_group": "C2/m", "property": "relaxed structure and formation energy", "method": {"name": "r²SCAN", "program": "our DFT code", "known_error": "On compounds other than oxides and halides in our tests, it missed measured formation enthalpies by 0.06 eV per atom and volumes by 1.6% on average. Its competing phases and elements may have used any of our builds. Put on one zero, their energies agreed within 0.13 meV per atom in nine of ten, but about one magnetic run in fifty ended in another state."}, "notes": ["A learned potential took the relaxation's first steps, and DFT finished it. No distortion of lower symmetry was looked for, except any that an order of spins or orbitals brings, so the crystal may be unstable against one.", "The values with spin–orbit coupling rest on a further run, with no atom moved and the spins started along c. All the others leave it out. In our tests on six compounds, our DFT code and VASP differed by 0.01 eV per atom on average in the coupling's effect on the formation energy.", "The hull is built from a list of measured and predicted phases of these elements, in the same method. Most of those were relaxed by a learned potential and then loosely by DFT, which in a few left the potential's cell as it was.", "In our tests the cohesive energies of 22 transition metals missed by 0.4 eV per atom on average, and a compound carries its elements' errors in proportion.", "Without spin–orbit coupling, which lowers free atoms of Tl, Pb, Bi and Po, the cohesive energy is too high.", "A label such as S1 counts that element's sites, in the structure's order.", "Our list of phases has no other structure of this formula, so none was compared.", "Its gap is called direct or indirect in the zone of the magnetic cell, which is twice as large as the crystal's primitive cell and folds its bands.", "r²SCAN can choose the wrong magnetic order, or give one to a crystal that really has none."], "caution": "Some of these results are doubtful; see the notes after them.", "structure": {"cell": {"a": 6.094, "b": 10.608, "c": 7.811, "beta": 105.27}, "sites": [["Tl", "4g", 0, 0.1663, 0], ["Cr", "4h", 0, 0.3316, 0.5], ["Ge", "2c", 0, 0, 0.5], ["S", "4i", 0.2761, 0, 0.3284], ["S", "8j", 0.2256, 0.1655, 0.6741]], "relaxed_in": "r²SCAN", "before_relaxation": {"source": "a calculated one from the Alexandria database", "space_group": "C2/m", "cell": {"a": 6.148, "b": 10.687, "c": 7.775, "beta": 105.05}, "sites": [["Tl", "4g", 0, 0.1656, 0], ["Cr", "4h", 0, 0.3318, 0.5], ["Ge", "2c", 0, 0, 0.5], ["S", "4i", 0.2795, 0, 0.3286], ["S", "8j", 0.2255, 0.1676, 0.6729]]}}, "values": {"formation_energy_eV_per_atom": -0.726, "energy_above_hull_meV_per_atom": 40, "cohesive_energy_eV_per_atom": 3.7, "band_gap_eV": 0.99, "gap_is_direct": false, "least_direct_gap_eV": 1.08, "density_g_per_cm3": 5.3, "volume_Å3_per_atom": 22.14, "magnetic_order": "antiferromagnetic", "kind_of_order_is_decided_in_this_method": true, "net_moment_μB_per_formula_unit": 0.0, "formation_energy_with_spin_orbit_eV_per_atom": -0.698, "band_gap_with_spin_orbit_eV": 0.95, "dimensions_of_bonding": 3, "is_polar": false, "nearest_neighbours_Å": {"Ge–S": 2.41, "Cr–S": 2.42, "Tl–S": 3.2}, "neighbours": {"Tl": "6 S at 3.20 Å and 3 Tl at 3.53 Å", "Cr": "6 S (4 at 2.42 and 2 at 2.43 Å) [CrS₆ octahedron, angles 85 to 94°]", "Ge": "6 S (2 at 2.41 and 4 at 2.42 Å) [GeS₆ octahedron, angles 86 to 94°]", "S1": "1 Ge at 2.41 Å, 2 Cr at 2.43 Å and 2 Tl at 3.20 Å", "S2": "1 Ge at 2.42 Å, 2 Cr at 2.42 Å and 2 Tl at 3.20 Å"}, "shortest_distances_of_other_pairs_Å": {"Cr–Cr": 3.5, "Cr–Ge": 3.52}, "lowest_mixture_of_other_formulas": [{"formula": "TlCr3S5", "space_group": "C2/m", "share_of_atoms": 0.545, "formation_energy_eV_per_atom": -0.988, "structure_is_from": "the Materials Project"}, {"formula": "Tl2Ge2S5", "space_group": "C2/c", "share_of_atoms": 0.273, "formation_energy_eV_per_atom": -0.495, "structure_is_from": "the Materials Project"}, {"formula": "Tl2GeS3", "space_group": "P-1", "share_of_atoms": 0.182, "formation_energy_eV_per_atom": -0.507, "structure_is_from": "the Materials Project"}], "energy_above_that_mixture_meV_per_atom": 40}, "notes_on_the_results": {"notes": ["Through its 6 S, Tl shares edges with 3 Tl, 4 Cr and 2 Ge, and corners with 4 Cr and 2 Ge. Through its 6 S, Cr shares edges with 4 Tl, 3 Cr and 3 Ge, and corners with 4 Tl. Through its 6 S, Ge shares edges with 4 Tl and 6 Cr, and corners with 4 Tl.", "The formation energy is relative to hcp Tl, antiferromagnetic bcc Cr, diamond Ge and orthorhombic S₈.", "In its magnetic order, a distortion strains the crystal by up to 0.3% and shifts atoms by up to 0.01 Å, which is averaged out in the structure that is given.", "Without a U, the gap in r²SCAN of a compound with moments on an open d shell can be several times too narrow."]}, "run_times": {"relaxation_and_ground_state": ["The learned potential PET-OMat, first guess at the structure, which DFT may not use (11 atoms): 6 s on 4 vCPUs (AMD EPYC).", "Our DFT code, r²SCAN single point, 6 runs (11 atoms): from 8 s (48 k-points, light settings) to 19 s (48 k-points, spin-polarised, light settings) on 4 vCPUs (Intel Xeon), summing to 90 s.", "Our DFT code, r²SCAN single point, 9 runs (spin-polarised): from 6 s (22 atoms, 24 k-points, light settings) to 25 s (11 atoms, 192 k-points) on 16 vCPUs (Intel Xeon), summing to 1.9 min.", "Our DFT code, r²SCAN relaxation, 4 runs (spin-polarised): from 11 s (11 atoms, 180 k-points, 2 steps) to 42 s (22 atoms, 90 k-points, 2 steps) on 16 vCPUs (Intel Xeon), summing to 1.8 min.", "Our DFT code, r²SCAN single point with band energies, 4 runs (22 atoms, spin-polarised): from 22 s (18 k-points, bands at 15 k-points) to 62 s (90 k-points, bands at 88 k-points) on 16 vCPUs (Intel Xeon), summing to 2.6 min.", "Our DFT code, r²SCAN+SOC single point with band energies (22 atoms, 18 k-points, bands at 15 k-points): 49 s on 16 vCPUs (Intel Xeon).", "Together these used 2.0 vCPU-hours."]}}